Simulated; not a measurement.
{"formula": "Ag2MgGeO4", "space_group": "I-4", "property": "relaxed structure and formation energy", "method": {"name": "r²SCAN", "program": "dft", "known_error": "On oxides and halides in our tests, it missed measured formation enthalpies by 0.07 eV per atom and volumes by 1% on average. Its competing phases and elements may have used any of our builds. Put on one zero, their energies agreed within 0.13 meV per atom in nine of ten, but about one magnetic run in fifty ended in another state."}, "notes": ["A learned potential took the relaxation's first steps, and DFT finished it. No distortion of lower symmetry was looked for, except any that an order of spins or orbitals brings, so the crystal may be unstable against one.", "The hull is built from a list of measured and predicted phases of these elements, in the same method. Most of those were relaxed by a learned potential and then loosely by DFT, which in a few left the potential's cell as it was.", "In our tests the cohesive energies of 22 transition metals missed by 0.4 eV per atom on average, and a compound carries its elements' errors in proportion.", "A label such as Ag1 counts that element's sites, in the structure's order.", "The formation energy is relative to fcc Ag, hcp Mg, diamond Ge and O₂ molecules.", "Our list of phases has no other structure of this formula, so none was compared.", "r²SCAN puts Cu's and Ag's filled d levels too high, so such a compound's gap is typically 0.8 to 1.5 eV too narrow, and can close."], "values": {"formation_energy_eV_per_atom": -1.484, "energy_above_hull_meV_per_atom": 42, "cohesive_energy_eV_per_atom": 4.32, "band_gap_eV": 0.82, "gap_is_direct": false, "least_direct_gap_eV": 1.0, "density_g_per_cm3": 5.7, "volume_Å3_per_atom": 13.73, "magnetic_order": "none", "dimensions_of_bonding": 3, "is_polar": false, "nearest_neighbours_Å": {"Ge–O": 1.76, "Mg–O": 1.95, "Ag–O": 2.37}, "neighbours": {"Ag1": "4 O at 2.37 Å [AgO₄ tetrahedron, angles 103 to 122°]", "Ag2": "4 O at 2.40 Å [AgO₄, with angles of 100 and 130°]", "Mg": "4 O at 1.95 Å [MgO₄ tetrahedron]", "Ge": "4 O at 1.76 Å [GeO₄ tetrahedron]", "O": "1 Ge at 1.76 Å, 1 Mg at 1.95 Å and 2 Ag at 2.37 and 2.40 Å"}, "shortest_distances_of_other_pairs_Å": {"Ag–Ag": 3.32, "Ag–Mg": 3.32, "Ag–Ge": 3.32, "Mg–Ge": 3.32}, "lowest_mixture_of_other_formulas": [{"formula": "Ag4GeO4", "space_group": "P4_2/n", "share_of_atoms": 0.562, "formation_energy_eV_per_atom": -0.717, "structure_is_by_analogy": true}, {"formula": "Mg2GeO4", "space_group": "Fd-3m", "share_of_atoms": 0.438, "formation_energy_eV_per_atom": -2.568, "structure_is_from": "the Materials Project"}], "energy_above_that_mixture_meV_per_atom": 42}, "structure": {"cell": {"a": 5.054, "c": 8.599}, "sites": [["Ag", "2a", 0, 0, 0], ["Ag", "2c", 0, 0.5, 0.25], ["Mg", "2b", 0, 0, 0.5], ["Ge", "2d", 0, 0.5, 0.75], ["O", "8g", 0.1624, 0.2665, 0.6324]], "relaxed_in": "r²SCAN", "before_relaxation": {"source": "a calculated one from the Alexandria database", "space_group": "I-4", "cell": {"a": 5.103, "c": 8.803}, "sites": [["Ag", "2a", 0, 0, 0], ["Ag", "2c", 0, 0.5, 0.25], ["Mg", "2b", 0, 0, 0.5], ["Ge", "2d", 0, 0.5, 0.75], ["O", "8g", 0.162, 0.2664, 0.6327]]}}, "notes_on_the_results": {"notes": ["Through its 4 O, each Ag shares corners with 4 Ag (Ag–O–Ag 88°), 4 Mg and 4 Ge. Through its 4 O, Mg shares corners with 8 Ag and 4 Ge. Through its 4 O, Ge shares corners with 8 Ag and 4 Mg.", "The Ag₄GeO₄ in the mixture lies 17 meV per atom below a measured form, which is in space group P-1 (COD 8103406).", "No lower state came from starting with parallel or opposed spins.", "The band gap is indirect, from a point near k = (0.48, 0.02, 0) to Γ. The least direct gap lies at Γ. Here k is in the reciprocal axes of the conventional cell."]}, "run_times": {"relaxation_and_ground_state": ["The learned potential PET-MAD, first guess at the structure, which DFT may not use (8 atoms): 10 s on 4 vCPUs (Intel Xeon).", "r²SCAN single point, 5 runs (8 atoms): from 5 s (5×5×5 k-mesh, light settings) to 24 s (75 k-points, spin-polarised) on 4 vCPUs, summing to 67 s.", "r²SCAN relaxation (8 atoms, 6×6×6 k-mesh, 5 steps): 13 s on 4 vCPUs (Intel Xeon 6975P-C).", "r²SCAN single point with band energies, 2 runs (8 atoms, 6×6×6 k-mesh): 11 s (bands at 13 k-points) and 19 s (bands at 150 k-points) on 4 vCPUs (Intel Xeon 6975P-C).", "Together these used 8.0 vCPU-minutes."]}}